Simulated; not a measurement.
{"formula": "La8Ir4Au", "space_group": "R-3m", "property": "orbital make-up of the electronic states", "method": {"name": "r²SCAN, with Löwdin's projections of the states", "program": "our DFT code", "known_error": "In our tests on 61 crystals, our DFT code and VASP agreed within 0.05 eV on a centre and 1 point on a share nine times in ten, but another choice of orbitals often changes a share by 10 to 60% of itself, and typically moves a centre by 0.1 eV, or by 0.3 for an early metal's d and 0.7 for a metal's p."}, "notes": ["Our DFT code projects the states on free atoms' orbitals, made orthogonal by Löwdin's method, and our own script averages over energy, so counts and shares are approximate.", "A shell's centre is the mean energy of the middle 80% of its filled states, over all its element's atoms, and its marks are the means around their 10% and 90% points. Its count includes its share of the bonds, so a formally empty shell has one too.", "Energies are from the Fermi level, and states are counted down to −12 eV, or −17 for La 5d. A shell may have gaps between its marks, so its centre is a mean and needn't be a level. Weight in a distant band can pull a mark far out, and the centre too.", "Densities of states are of both spins, and are converged to about 5%, except beside narrow peaks and in dips. Those at the Fermi level are averaged over about 0.1 eV, so beside a steep edge they take in its tail.", "The rest of the states lies in shells that aren't named, such as most elements' outer s, or in no orbital, as between the atoms. Most metals' empty p shells aren't projected on, so their neighbours' counts and shares take in part of that weight.", "The d shell of La is wide enough to take in part of the neighbours' states, so its weight in the filled states and at the Fermi level can be too high.", "The f shell of La is empty in the free atom, so its count is mixed in from other states, and its weight in the filled states and at the Fermi level depends much on the projection.", "These states are calculated without spin–orbit coupling, which would split Au 5d and Ir 5d."], "values": {"filled_shells": {"La 5d": {"electrons_per_atom": 2.0, "centre_eV": -2.24, "lower_mark_eV": -3.8, "upper_mark_eV": -0.3}, "La 4f": {"electrons_per_atom": 0.2, "centre_eV": -2.38, "lower_mark_eV": -3.4, "upper_mark_eV": -0.4}, "Ir 5d": {"electrons_per_atom": 8.0, "centre_eV": -2.74, "lower_mark_eV": -3.4, "upper_mark_eV": -2.3}, "Au 5d": {"electrons_per_atom": 9.6, "centre_eV": -5.16, "lower_mark_eV": -5.2, "upper_mark_eV": -4.9}}, "states_at_the_fermi_level_per_eV_per_atom": 0.86, "mean_states_per_eV_per_atom_in_ranges_from_the_fermi_level": {"−1.5 to 0 eV": 0.53, "−0.3 to 0 eV": 0.68, "0 to 0.3 eV": 0.74, "0 to 1.5 eV": 1.27}, "shares_at_the_fermi_level_percent": {"La 5d": 65, "La 4f": 5, "Ir 5d": 4, "the rest": 26}, "states_at_the_fermi_level_per_eV_per_atom_of_its_element": {"La 5d": 0.91, "La 4f": 0.075, "Ir 5d": 0.1, "Au 5d": 0.046}}, "structure": {"cell": {"a": 8.502, "c": 20.875}, "sites": [["La", "6c", 0, 0, 0.2616], ["La", "18h", 0.1655, 0.8345, 0.5943], ["Ir", "3a", 0, 0, 0], ["Ir", "9e", 0.5, 0, 0], ["Au", "3b", 0, 0, 0.5]], "relaxed_in": "r²SCAN", "starting_structure": "a calculated one from the Alexandria database"}, "ground_state": {"method": "r²SCAN", "program": "our DFT code", "energy_above_hull_meV_per_atom": 24, "magnetic_order": "none"}, "notes_on_the_results": {"notes": ["Within 1.5 eV of the Fermi level the density of states, per eV and atom and averaged over about 0.1 eV, is highest (1.93) at +1.10 eV. Within 1.5 eV of the Fermi level it is lowest (0.34) at the lower end of that range."]}, "run_times": {"this_property": ["Our DFT code, r²SCAN single point with density of states (13 atoms, 5×5×5 k-mesh, 10×10×10 k-mesh for the density of states): 48 s on 16 vCPUs (AMD EPYC)."]}}